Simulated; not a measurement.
{"formula": "SmSbO4", "space_group": "P2_1/c", "property": "refractive index and optical absorption", "method": {"name": "r²SCAN by independent particles, moved to HSE06's gap, without excitons, local fields, phonons or spin–orbit coupling", "program": "our DFT code"}, "notes": ["If p, d or f levels of Sb form a band edge, spin–orbit coupling mixes them, which can brighten a weak or forbidden transition, though not one that parity forbids, and can shrink the spread between polarisations. The 4f electrons of Sm are held in the core, so every transition from or to them is missing, and the real crystal can absorb light below these onsets.", "The remaining notes are on the crystal's structure and ground state.", "Sm is calculated as trivalent, with its 4f electrons held in the core, so their moment and levels are left out. Its PAW file is pslibrary's, regenerated with an added f projector that was set by agreement with VASP.", "Sm's empty 4f level may really lie below the conduction band, and narrow the gap.", "The gap in r²SCAN is usually too narrow, unless a real 4f level lies inside it.", "The ground state's values with spin–orbit coupling are our DFT code's without it, plus the changes that VASP finds in r²SCAN, since our DFT code can't add it with our PAW files that hold 4f electrons in the core."], "caution": "The crystal's structure or ground state is in some doubt; see the notes after the results.", "structure": {"cell": {"a": 7.641, "b": 5.447, "c": 7.596, "beta": 99.67}, "sites": [["Sm", "4e", 0.1478, 0.2251, 0.396], ["Sb", "4e", 0.3368, 0.731, 0.1966], ["O", "4e", 0.1183, 0.5224, 0.1735], ["O", "4e", 0.1742, 0.4996, 0.626], ["O", "4e", 0.3317, 0.6332, 0.9427], ["O", "4e", 0.4373, 0.0909, 0.8013]], "relaxed_in": "r²SCAN", "starting_structure": "a calculated one from the Materials Project"}, "values": {"refractive_index_at_long_wavelengths": 1.96, "electronic_permittivity": 3.83, "refractive_index_at_589_nm": 1.99, "refractive_index_at_589_nm_by_polarisation": {"at 20° from a": 1.96, "at 30° from c": 2.0, "along b": 2.01}, "birefringence_at_long_wavelengths": 0.045, "birefringence_at_589_nm": 0.046, "abbe_number": 39, "onset_of_direct_absorption_at_1_per_μm_eV": 4.48, "onset_above_band_gap_eV": 0.23, "onset_of_direct_absorption_at_10_per_μm_eV": 5.26, "direct_absorption_at_589_nm_per_μm": 0, "efficiency_of_an_ideal_solar_cell_0.5_μm_thick_by_direct_absorption_percent": 0.0}, "ground_state": {"method": "r²SCAN", "program": "our DFT code", "energy_above_hull_meV_per_atom": 0, "magnetic_order_without_4f_moments": "none"}, "notes_on_the_results": {"notes": ["Every transition is moved up by 1.01 eV, which makes the least direct gap 4.28 eV, as in HSE06. The band gap in HSE06 is 4.24 eV, and without phonons nothing is absorbed between the two.", "The transition across r²SCAN's least direct gap, at Γ, is weak: its Kane energy 2|p|²/m is 0.30 eV, as a mean over polarisations. The first transition at that point whose mean Kane energy is 1 eV or more lies 0.19 eV higher.", "Some polarisation reaches 1 per μm at 4.34 eV, and at 4.55 eV all of them do, a spread of 0.22 eV. The first polarisation lies along b and the last at 7° from a, 90° apart.", "Up to 11 eV, the mean ε₂, smoothed, has peaks of 2.2 at 6.5 eV and 6.2 at 10.1 eV.", "The onsets share the error of HSE06's gap. In our tests on crystals other than halides to which it gave 4 to 6 eV, HSE06 missed 14 measured band gaps by 0.4 eV on average, nearly always too narrow, and 28 edges of absorption by as much, either way.", "The remaining notes are on the crystal's structure and ground state.", "Learned potentials relaxed some other structures of this formula and put them higher, and DFT didn't calculate them, so one may still be lower."], "on_the_method": {"known_error": "We have no test with 4f electrons held in the core, and in our tests on 54 other crystals with direct gaps over 1.2 eV, it missed the refractive index measured below the gap by 3% on average."}}, "run_times": {"this_property": ["Our DFT code, HSE06 single point with band energies (24 atoms, 18 k-points, bands at 8 k-points): 2.6 min on 16 vCPUs (AMD EPYC).", "Our DFT code, r²SCAN single point with independent-particle optics, 2 runs (24 atoms, 54 k-points): 30 s (1 k-point for the optics, 57 empty bands) and 12 min (89 empty bands) on 4 vCPUs (AMD EPYC).", "Together these used 94 vCPU-minutes."]}}